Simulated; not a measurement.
{"formula": "Mg2GeS4", "space_group": "Pnma", "property": "orbital make-up of the electronic states", "method": {"name": "r²SCAN, with Löwdin's projections of the states", "program": "our DFT code", "known_error": "In our tests on 61 crystals, our DFT code and VASP agreed within 0.05 eV on a centre and 1 point on a share nine times in ten, but another choice of orbitals often changes a share by 10 to 60% of itself, and typically moves a centre by 0.1 eV, or by 0.3 for an early metal's d and 0.7 for a metal's p."}, "notes": ["Our DFT code projects the states on free atoms' orbitals, made orthogonal by Löwdin's method, and our own script averages over energy, so counts and shares are approximate.", "A shell's centre is the mean energy of the middle 80% of its filled states, over all its element's atoms, and its marks are the means around their 10% and 90% points. Its count includes its share of the bonds, so a formally empty shell has one too.", "Energies are from the valence-band top, and states are counted down to −17 eV. A shell may have gaps between its marks, so its centre is a mean and needn't be a level. Weight in a distant band can pull a mark far out, and the centre too.", "The shares of the highest filled and the lowest empty state are means over any states that are degenerate with them. Those within 0.3 eV can differ, since a flatter band nearby can outweigh that state.", "The rest of the states lies in shells that aren't named, such as most elements' outer s, or in no orbital, as between the atoms. Most metals' empty p shells aren't projected on, so their neighbours' counts and shares take in part of that weight.", "The remaining notes are on the crystal's structure and ground state.", "The gap in r²SCAN is typically 20 to 30% too narrow, by our tests."], "structure": {"cell": {"a": 12.83, "b": 7.463, "c": 6.024}, "sites": [["Mg", "4a", 0, 0, 0], ["Mg", "4c", 0.2307, 0.25, 0.4957], ["Ge", "4c", 0.4107, 0.25, 0.913], ["S", "4c", 0.0685, 0.25, 0.744], ["S", "4c", 0.4075, 0.25, 0.2763], ["S", "8d", 0.167, 0.5179, 0.2492]], "relaxed_in": "r²SCAN", "starting_structure": "a calculated one from the Materials Project"}, "values": {"filled_shells": {"Ge 4s": {"electrons_per_atom": 1.2, "centre_eV": -9.81, "lower_mark_eV": -13.8, "upper_mark_eV": -6.5}, "Ge 4p": {"electrons_per_atom": 2.2, "centre_eV": null, "lower_mark_eV": null, "upper_mark_eV": -2.4}, "S 3p": {"electrons_per_atom": 5.0, "centre_eV": -1.97, "lower_mark_eV": -4.6, "upper_mark_eV": -0.4}}, "shares_within_0.3_eV_of_the_valence_band_top_percent": {"S 3p": 98, "the rest": 2}, "shares_within_0.3_eV_of_the_conduction_band_bottom_percent": {"S 3p": 48, "Ge 4s": 32, "Ge 4p": 2, "the rest": 18}, "shares_of_the_highest_filled_state_percent": {"S 3p": 99, "the rest": 1}, "shares_of_the_lowest_empty_state_percent": {"S 3p": 48, "Ge 4s": 33, "Ge 4p": 1, "the rest": 18}}, "ground_state": {"method": "r²SCAN", "program": "our DFT code", "energy_above_hull_meV_per_atom": 0, "magnetic_order": "none"}, "notes_on_the_results": {"notes": ["Part of Ge 4p lies far down, among the s bands, which pull its lower mark down to −12.1 eV, and can pull its centre too, which comes out at −6.24 eV, so neither is given as a value."]}, "run_times": {"this_property": ["Our DFT code, r²SCAN single point with density of states (28 atoms, 48 k-points, 360-point k-mesh for the density of states): 39 s on 16 vCPUs (AMD EPYC)."]}}